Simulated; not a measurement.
{"formula": "SiAsSe3", "space_group": "R-3", "property": "electronic permittivity and Born charges", "method": {"name": "HSE06 perturbation theory, with the ions held, on the structure from r²SCAN+rVV10", "program": "dft", "known_error": "In our tests of HSE06 on 19 crystals without moments, the electronic permittivity was typically 2% from the measured one, and at worst 35% too low."}, "notes": ["Those differ slightly, which adds to the error of any difference between the runs, and can by itself fail a check.", "The indices and the reflectance, at normal incidence, hold well below the gap and above the vibrations, and the polarisability is by Clausius and Mossotti's relation. A single permittivity is a mean over directions, and the single index and the reflectance follow from the mean electronic permittivity. The principal indices are listed lowest first, and the birefringence is their spread.", "Tensors have x along a and y in the plane of a and b, and a Born tensor is that of the atom at its site's listed position, with a row for each direction of the field.", "The structure's stability wasn't tested in HSE06.", "The remaining notes are on the crystal's structure and ground state.", "The gap in r²SCAN+rVV10 is typically 20 to 30% too narrow, by our tests."], "caution": "Some of these results are doubtful; see the notes after them.", "structure": {"cell": {"a": 6.425, "c": 21.658}, "sites": [["As", "6c", 0, 0, 0.1943], ["Si", "6c", 0, 0, 0.447], ["Se", "18f", -0.0115, 0.3287, 0.5893]], "relaxed_in": "r²SCAN+rVV10", "starting_structure": "a guess, made by putting other elements into a known structure and scaling its cell"}, "values": {"electronic_permittivity": 7.87, "refractive_index": 2.8, "principal_refractive_indices": [2.332, 3.013, 3.013], "birefringence": 0.681, "reflectance_below_the_gap": 0.225, "electronic_polarisability_Å3_per_formula_unit": 21.4, "electronic_permittivity_tensor": [[9.08, 0, 0], [0, 9.08, 0], [0, 0, 5.44]], "born_charges_e": [{"site": "As", "mean": 2.73, "tensor": [[3.42, 0.43, 0], [-0.43, 3.42, 0], [0, 0, 1.35]]}, {"site": "Si", "mean": 2.03, "tensor": [[2.85, -0.71, 0], [0.71, 2.85, 0], [0, 0, 0.39]]}, {"site": "Se", "mean": -1.59, "tensor": [[-2.53, 0.66, -0.36], [0.48, -1.66, 0.35], [-0.15, 0.12, -0.58]]}]}, "ground_state": {"method": "r²SCAN+rVV10", "program": "dft", "energy_above_hull_meV_per_atom": 66, "magnetic_order": "none"}, "notes_on_the_results": {"notes": ["The field's k-mesh was a little too coarse. So HSE06's response is corrected by two thirds of the change that r²SCAN shows from that mesh to a converged one, since HSE06's electronic permittivity changed by about that share in our tests. Uncorrected, the mean electronic permittivity is 7.78.", "Where the gap without exact exchange is narrow or closed, as it is here, HSE06's electronic permittivity can be far off.", "The remaining notes are on the crystal's structure and ground state.", "The crystal's relaxation moved far from the starting structure."]}, "run_times": {"this_property": ["HSE06 single point (10 atoms, 25 k-points): 15 s on 16 vCPUs (AMD EPYC).", "HSE06 DFPT permittivity and Born charges with their ground state (10 atoms, 25 k-points): 11 min on 16 vCPUs (AMD EPYC).", "HSE06 DFPT permittivity and Born charges with their ground state (10 atoms, 81 k-points): 36 min on 32 vCPUs (AMD EPYC).", "r²SCAN DFPT permittivity and Born charges with their ground state (10 atoms, 25 k-points): 99 s on 4 vCPUs (AMD EPYC).", "r²SCAN DFPT permittivity and Born charges with their ground state (10 atoms, 81 k-points): 1.7 min on 16 vCPUs (AMD EPYC).", "r²SCAN DFPT permittivity and Born charges with their ground state (10 atoms, 81 k-points, further k-points of its own for the field's response): 72 s on 16 vCPUs (AMD EPYC).", "Together these used 23 vCPU-hours."]}}